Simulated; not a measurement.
{"formula": "CsTaI6", "space_group": "C2/c", "property": "infrared spectrum", "method": {"name": "r²SCAN+rVV10, from the harmonic vibrations at Γ and the Born charges, with the response to a field in r²SCAN", "program": "dft", "known_error": "In our tests of r²SCAN on 200 measured infrared and Raman lines of 41 crystals, half of the frequencies were within 1.6% and nine in ten within 7%, soft ones worst, but no intensity was compared with a measurement."}, "notes": ["By symmetry, the optical modes are 10Ag + 11Bg, seen in Raman spectra alone; and 12Au + 12Bu, seen in infrared spectra alone.", "Only a few kinds of bond are examined in naming a mode's motion, so it may also stretch others.", "The lines are at their harmonic, transverse frequencies. Stability away from Γ wasn't calculated. Intensities are areas, averaged over directions and for a mole of the formula as it's written. A relative one has the largest as 100, and is null where symmetry forbids the line. Brackets give the direction of the field that is absorbed. Only the main shares of the kinetic energy are given.", "The values leave out spin–orbit coupling.", "The remaining notes are on the crystal's structure and ground state.", "The gap of a halide in r²SCAN+rVV10 is typically 25 to 35% too narrow, by our tests.", "With spin–orbit coupling a gap in r²SCAN+rVV10 is usually too narrow, so it needn't be nearer the real one than the gap without."], "caution": "Some of these results are doubtful; see the notes after them.", "values": {"infrared_active_lines": 24, "strongest_line_cm-1": 147, "its_intensity_km_per_mol": 370, "total_intensity_km_per_mol": 1354, "highest_polar_longitudinal_frequency_cm-1": 179, "lines": [{"frequency_cm-1": 21, "symmetry": "Au (∥ b)", "relative_intensity": 0, "raman_active": false, "kinetic_energy": "I 79%, Ta 19%", "motion": "shifts TaI₆ groups"}, {"frequency_cm-1": 23, "symmetry": "Bu (⊥ b)", "relative_intensity": 0, "raman_active": false, "kinetic_energy": "I 74%, Ta 24%", "motion": "shifts TaI₆ groups"}, {"frequency_cm-1": 28, "symmetry": "Ag", "relative_intensity": null, "raman_active": true, "kinetic_energy": "I 62%, Cs 38%", "motion": "turns TaI₆ groups"}, {"frequency_cm-1": 32, "symmetry": "Bg", "relative_intensity": null, "raman_active": true, "kinetic_energy": "I 70%, Cs 30%", "motion": "turns TaI₆ groups"}, {"frequency_cm-1": 39, "symmetry": "Au (∥ b)", "relative_intensity": 0, "raman_active": false, "kinetic_energy": "I 70%, Ta 21%", "motion": "shifts TaI₆ groups"}, {"frequency_cm-1": 40, "symmetry": "Bu (⊥ b)", "relative_intensity": 2, "raman_active": false, "kinetic_energy": "Cs 54%, I 42%"}, {"frequency_cm-1": 42, "symmetry": "Bg", "relative_intensity": null, "raman_active": true, "kinetic_energy": "I 55%, Cs 45%"}, {"frequency_cm-1": 42, "symmetry": "Ag", "relative_intensity": null, "raman_active": true, "kinetic_energy": "I 82%, Cs 18%", "motion": "turns TaI₆ groups"}, {"frequency_cm-1": 44, "symmetry": "Au (∥ b)", "relative_intensity": 0, "raman_active": false, "kinetic_energy": "Cs 66%, I 23%"}, {"frequency_cm-1": 45, "symmetry": "Bu (⊥ b)", "relative_intensity": 8, "raman_active": false, "kinetic_energy": "Cs 59%, I 41%"}, {"frequency_cm-1": 46, "symmetry": "Ag", "relative_intensity": null, "raman_active": true, "kinetic_energy": "I 100%", "motion": "turns TaI₆ groups"}, {"frequency_cm-1": 46, "symmetry": "Bg", "relative_intensity": null, "raman_active": true, "kinetic_energy": "I 85%", "motion": "turns TaI₆ groups"}, {"frequency_cm-1": 48, "symmetry": "Bg", "relative_intensity": null, "raman_active": true, "kinetic_energy": "I 67%, Cs 33%", "motion": "turns TaI₆ groups"}, {"frequency_cm-1": 49, "symmetry": "Au (∥ b)", "relative_intensity": 0, "raman_active": false, "kinetic_energy": "I 99%", "motion": "bends TaI₆ groups"}, {"frequency_cm-1": 51, "symmetry": "Bu (⊥ b)", "relative_intensity": 3, "raman_active": false, "kinetic_energy": "I 73%, Cs 26%", "motion": "bends TaI₆ groups"}, {"frequency_cm-1": 52, "symmetry": "Ag", "relative_intensity": null, "raman_active": true, "kinetic_energy": "I 59%, Cs 41%", "motion": "turns TaI₆ groups"}, {"frequency_cm-1": 53, "symmetry": "Bg", "relative_intensity": null, "raman_active": true, "kinetic_energy": "Cs 71%, I 29%"}, {"frequency_cm-1": 54, "symmetry": "Au (∥ b)", "relative_intensity": 0, "raman_active": false, "kinetic_energy": "I 95%", "motion": "bends TaI₆ groups"}, {"frequency_cm-1": 57, "symmetry": "Au (∥ b)", "relative_intensity": 0, "raman_active": false, "kinetic_energy": "I 96%", "motion": "bends TaI₆ groups"}, {"frequency_cm-1": 62, "symmetry": "Bu (⊥ b)", "relative_intensity": 0, "raman_active": false, "kinetic_energy": "I 84%", "motion": "bends TaI₆ groups"}, {"frequency_cm-1": 63, "symmetry": "Bu (⊥ b)", "relative_intensity": 0, "raman_active": false, "kinetic_energy": "I 80%, Cs 17%", "motion": "bends TaI₆ groups"}, {"frequency_cm-1": 80, "symmetry": "Bu (⊥ b)", "relative_intensity": 20, "raman_active": false, "kinetic_energy": "I 59%, Ta 41%", "motion": "bends TaI₆ groups"}, {"frequency_cm-1": 81, "symmetry": "Bu (⊥ b)", "relative_intensity": 24, "raman_active": false, "kinetic_energy": "I 60%, Ta 38%", "motion": "bends TaI₆ groups"}, {"frequency_cm-1": 84, "symmetry": "Au (∥ b)", "relative_intensity": 0, "raman_active": false, "kinetic_energy": "I 69%, Ta 31%", "motion": "bends TaI₆ groups"}, {"frequency_cm-1": 85, "symmetry": "Au (∥ b)", "relative_intensity": 24, "raman_active": false, "kinetic_energy": "I 61%, Ta 35%", "motion": "bends TaI₆ groups"}, {"frequency_cm-1": 85, "symmetry": "Bu (⊥ b)", "relative_intensity": 0, "raman_active": false, "kinetic_energy": "I 65%, Ta 35%", "motion": "bends TaI₆ groups"}, {"frequency_cm-1": 87, "symmetry": "Bg", "relative_intensity": null, "raman_active": true, "kinetic_energy": "I 100%", "motion": "bends TaI₆ groups"}, {"frequency_cm-1": 87, "symmetry": "Au (∥ b)", "relative_intensity": 0, "raman_active": false, "kinetic_energy": "I 68%, Ta 32%", "motion": "bends TaI₆ groups"}, {"frequency_cm-1": 88, "symmetry": "Ag", "relative_intensity": null, "raman_active": true, "kinetic_energy": "I 100%", "motion": "bends TaI₆ groups"}, {"frequency_cm-1": 90, "symmetry": "Ag", "relative_intensity": null, "raman_active": true, "kinetic_energy": "I 98%", "motion": "bends TaI₆ groups"}, {"frequency_cm-1": 90, "symmetry": "Bg", "relative_intensity": null, "raman_active": true, "kinetic_energy": "I 97%", "motion": "bends TaI₆ groups"}, {"frequency_cm-1": 93, "symmetry": "Ag", "relative_intensity": null, "raman_active": true, "kinetic_energy": "I 100%", "motion": "bends TaI₆ groups"}, {"frequency_cm-1": 94, "symmetry": "Bg", "relative_intensity": null, "raman_active": true, "kinetic_energy": "I 97%", "motion": "bends TaI₆ groups"}, {"frequency_cm-1": 119, "symmetry": "Bg", "relative_intensity": null, "raman_active": true, "kinetic_energy": "I 100%", "motion": "stretches Ta–I antisymmetrically"}, {"frequency_cm-1": 123, "symmetry": "Ag", "relative_intensity": null, "raman_active": true, "kinetic_energy": "I 100%", "motion": "stretches Ta–I antisymmetrically"}, {"frequency_cm-1": 124, "symmetry": "Ag", "relative_intensity": null, "raman_active": true, "kinetic_energy": "I 100%", "motion": "stretches Ta–I antisymmetrically"}, {"frequency_cm-1": 125, "symmetry": "Bg", "relative_intensity": null, "raman_active": true, "kinetic_energy": "I 100%", "motion": "stretches Ta–I antisymmetrically"}, {"frequency_cm-1": 142, "symmetry": "Bu (⊥ b)", "relative_intensity": 90, "raman_active": false, "kinetic_energy": "I 61%, Ta 39%", "motion": "stretches Ta–I antisymmetrically"}, {"frequency_cm-1": 147, "symmetry": "Au (∥ b)", "relative_intensity": 100, "raman_active": false, "kinetic_energy": "I 61%, Ta 39%", "motion": "stretches Ta–I antisymmetrically"}, {"frequency_cm-1": 150, "symmetry": "Bu (⊥ b)", "relative_intensity": 32, "raman_active": false, "kinetic_energy": "I 60%, Ta 40%", "motion": "stretches Ta–I antisymmetrically"}, {"frequency_cm-1": 151, "symmetry": "Au (∥ b)", "relative_intensity": 0, "raman_active": false, "kinetic_energy": "I 59%, Ta 41%", "motion": "stretches Ta–I antisymmetrically"}, {"frequency_cm-1": 152, "symmetry": "Bu (⊥ b)", "relative_intensity": 58, "raman_active": false, "kinetic_energy": "I 60%, Ta 40%", "motion": "stretches Ta–I antisymmetrically"}, {"frequency_cm-1": 160, "symmetry": "Bg", "relative_intensity": null, "raman_active": true, "kinetic_energy": "I 100%", "motion": "stretches Ta–I symmetrically"}, {"frequency_cm-1": 162, "symmetry": "Ag", "relative_intensity": null, "raman_active": true, "kinetic_energy": "I 100%", "motion": "stretches Ta–I symmetrically"}, {"frequency_cm-1": 178, "symmetry": "Au (∥ b)", "relative_intensity": 0, "raman_active": false, "kinetic_energy": "Ta 50%, I 50%", "motion": "stretches Ta–I antisymmetrically"}]}, "structure": {"cell": {"a": 13.571, "b": 7.075, "c": 13.753, "beta": 101.44}, "sites": [["Cs", "4e", 0, 0.0854, 0.25], ["Ta", "4c", 0.25, 0.25, 0], ["I", "8f", 0.0739, 0.4038, 0.8946], ["I", "8f", 0.147, 0.0693, 0.5346], ["I", "8f", 0.2124, 0.4121, 0.1712]], "relaxed_in": "r²SCAN+rVV10", "starting_structure": "a calculated one from the Materials Project"}, "ground_state": {"method": "r²SCAN+rVV10", "program": "dft", "energy_above_hull_meV_per_atom": 0, "magnetic_order": "none"}, "notes_on_the_results": {"notes": ["The second strongest line, at 142 cm⁻¹, is 90% as strong as the strongest, so a small error could make them change places.", "The Born charges, as means over directions and each element's atoms, are 1.45 for Cs, 7.22 for Ta and −1.45 for I. A line's dipole needn't follow from the mean Born charges, since their principal values run from −3.09 to −0.46 for I."]}, "run_times": {"this_property": ["r²SCAN+rVV10 finite-difference Γ-point phonons with their ground state (16 atoms, 50 k-points): 8.8 min on 16 vCPUs (Intel Xeon).", "r²SCAN DFPT permittivity and Born charges with their ground state (16 atoms, 50 k-points, further k-points of its own for the field's response): 4.1 min on 4 vCPUs (AMD EPYC 9R45).", "Together these used 2.6 vCPU-hours."]}}